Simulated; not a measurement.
{"formula": "Pd7Se2", "space_group": "P2_1/c", "property": "dilute substitutional solute", "of": {"solute": "V"}, "method": {"name": "r²SCAN supercell, relaxed in a fixed cell and corrected for its strain", "program": "dft", "known_error": "In pure non-magnetic metals, plain r²SCAN missed 22 measured heats of solution by 0.13 eV on average and up to 0.5, 32 changes of volume by 0.6 Å³ and up to 3.8, with transition metals' the worst, and 18 bindings with a vacancy by 0.07 eV and up to 0.2, and all three heats at saturation were 0.3 to 0.7 eV too high; no compound was checked."}, "notes": ["One atom of V took the place of one of Se or Pd in a supercell of 72 atoms that repeats every 10.7 Å, and the atoms were relaxed in the fixed cell. Each of five unlike sites was calculated.", "An element's sites are numbered in the order in which the structure lists them."], "structure": {"cell": {"a": 5.596, "b": 5.372, "c": 9.485, "beta": 93.62}, "sites": [["Pd", "2a", 0, 0, 0], ["Pd", "4e", 0.0708, 0.1547, 0.2926], ["Pd", "4e", 0.2955, 0.0816, 0.5738], ["Pd", "4e", 0.4696, 0.5985, 0.6498], ["Se", "4e", 0.2733, 0.7281, 0.8787]], "relaxed_in": "r²SCAN", "starting_structure": "a measured one from the Crystallography Open Database"}, "values": {"replaces": "Se", "heat_of_solution_from_its_element_eV": -0.63, "chemical_potential_of_the_replaced_atom_for_that_heat_from_its_element_eV": -0.8, "heat_of_solution_at_saturation_eV": 0.79, "change_of_volume_Å3_per_solute_atom": -1.8}, "ground_state": {"method": "r²SCAN", "program": "dft", "energy_above_hull_meV_per_atom": 17, "magnetic_order": "none"}, "notes_on_the_results": {"notes": ["Its heat of solution on Se is −0.63 eV, counted from bcc V (space group Im-3m), so dissolving it gives off heat. That is for the growth of the host that favours the solute most, with a chemical potential, counted from the element at 0 K, of −0.80 eV for Se, in equilibrium with solid Pd₇Se₄ from the Materials Project and solid Pd₄Se from the Materials Project. The heat would be −0.36 eV on Pd1, −0.29 eV on Pd3, −0.29 eV on Pd4 and −0.19 eV on Pd2, in the growth that favours each. At saturation the heat on Se is 0.79 eV, with chemical potentials, counted from the elements at 0 K, of −1.42 eV for V and −0.80 eV for Se, in equilibrium with solid Pd₇Se₄ from the Materials Project, solid Pd₄Se from the Materials Project and solid VPd₈ (structure by analogy). That heat depends on how stable solid VPd₈ really is, for which only a predicted structure was used. The higher the heat at saturation, the less dissolves.", "With the V on Se, relaxing moves the nearest atoms: 8 Pd by up to 0.20 Å inwards. The V ends 0.14 Å off the site, and as nearest neighbours has 8 Pd at 2.34 to 2.62 Å. By the cell's stress and the host's bulk modulus, each atom of V would shrink the crystal by 1.8 Å³, or 11% of a mean atom's volume. The V has next to no moment.", "On Pd1 the V would change the volume by +0.0 Å³, has a moment of 1.66 μB, and has 2 Se at 2.50 Å and 8 Pd at 2.67 to 2.86 Å. On Pd3 it would change the volume by +0.5 Å³, has a moment of 1.81 μB, and has 2 Se at 2.49 to 2.53 Å and 9 Pd at 2.70 to 2.90 Å. On Pd4 it would change the volume by +0.2 Å³, has a moment of 2.06 μB, and has 3 Se at 2.50 to 2.78 Å and 5 Pd at 2.79 to 2.99 Å. On Pd2 it would change the volume by +0.6 Å³, has a moment of 1.78 μB, and has 2 Se at 2.51 to 2.54 Å and 9 Pd at 2.69 to 2.94 Å.", "No site between the atoms was calculated. Each cell was relaxed again after the V had been pushed 0.3 Å off its place, so that no symmetry could hold it. That gained no more than 0.02 eV. A lower form may still have been missed. Zero-point motion and the entropy of vibrations are left out."]}, "run_times": {"this_property": ["Choice of a supercell: 2 s on 16 vCPUs (AMD EPYC).", "r²SCAN single point (18 atoms, 576 k-points): 45 s on 16 vCPUs (AMD EPYC).", "r²SCAN single point, 9 runs: from 39 s (18 atoms, 576 k-points) to 12 min (72 atoms, 144 k-points, spin-polarised) on 16 vCPUs (AMD EPYC), summing to 42 min.", "r²SCAN single point, 3 runs (72 atoms, 144 k-points, spin-polarised): 13 to 25 min each on 32 vCPUs (Intel Xeon), summing to 56 min.", "r²SCAN relaxation in a fixed cell, 21 runs (72 atoms, 18 k-points): from 64 s (4 steps) to 10 min (spin-polarised, 5 steps) on 16 vCPUs (AMD EPYC), summing to 1.7 h.", "Together these used 68 vCPU-hours.", "Its runs, timed or not, include those on the perfect crystal, but not any shared ones behind its elements' energies and its competing phases."]}}